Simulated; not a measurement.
{"molecule": "Lu(OH)2", "what": "The cross section and rate for the ionisation of dihydroxolutetium by electrons, with its polarisability, in the gas", "formula": "H2LuO2", "ligands": {"OH": "hydroxo"}, "about": "Each species is calculated as one molecule in vacuum, in its lowest form found. Molecules are chosen to fill series, and some have never been made.", "series": ["The ions of M(OH)2, in the gas", "The ions of LuX2, in the gas", "The ions of Lu(OH)ₙ, in the gas"], "method": {"structure": "The lowest form found of the neutral, a doublet, from starts that the learned potential OrbMol-v2 proposed. It was relaxed in ωB97X-D3(BJ), in PySCF.", "cross_section": "The binary-encounter-Bethe (BEB) model of Kim and Rudd (Phys. Rev. A 50, 3954), a formula with no fitted constant, on the binding and kinetic energies of Hartree–Fock orbitals from PySCF 2.15.1. Those are in def2-TZVP. The level with the largest share (99%) of the orbital that ωB97X-D3(BJ)'s ion lacks is moved to ωB97M-V's vertical ionisation energy, as is any that lies above that, and the others keep Hartree–Fock's energies, which are often too deep. The rates depend strongly on those levels, so they're rougher than the peak. It's the total over all the ions that a collision gives, but leaves out excitation followed by autoionisation. Orbitals of like energies are listed together. Atoms beyond Ne have that basis uncontracted, and SBKJC core potentials, after Huo and Kim (Chem. Phys. Lett. 319, 576). Ionisation from those cores is left out. Lu has def2's core potential.", "on_G₀W₀'s_levels": "The same sum, on ωB97X-D3(BJ)'s orbitals in that basis, with their binding energies from PySCF's G₀W₀ (density-fitted, by analytic continuation), and with no level moved. Each estimates a band of the photoelectron spectrum, without spin–orbit coupling, though beyond about 20 eV a real band often breaks up into satellites. Levels that DFT puts deeper than 40 eV only keep DFT's energies, and are marked so. A level's make-up is Löwdin's, in the free atoms' orbitals. Each spin has levels of its own, which only roughly stand for the ion's multiplets.", "dipole_and_polarisability": "ωB97M-V without its VV10 term, in PySCF, with all electrons in x2c-TZVPPall and diffuse functions. The polarisability is the electronic part alone, from the dipole in small static fields."}, "checks_against_measurements": ["On 1 measured peak cross section of a transition metal's compound, BEB on Hartree–Fock's levels is off by 0.30 Å² (2.0%), but that is too few to judge. BEB on G₀W₀'s levels is off by 9.7%.", "The rates, and the cross sections away from the peak, aren't checked.", "On 23 measured first photoelectron bands of transition metals' compounds (mostly closed shells), G₀W₀ is off by a mean of 0.25 eV (2.6%) and at most 0.7 eV, which passes the limit of 5% that was set beforehand. Their deeper levels aren't checked.", "On 16 measured polarisabilities (of hydrides, halides, three metallocenes and OsO4), ωB97M-V is off by a mean of 0.31 Å³ (3.6%), which passes the limit of 6% that was set beforehand, as do its trends. It had no case like this one, so this counts as unchecked."], "vertical_ionisation_energy_eV": {"ωB97M-V": 6.09, "PBE0-D3(BJ)": 6.21, "r²SCAN-D4": 6.2, "B2GP-PLYP-D3(BJ)": 6.15, "CCSD(T)": 6.08}, "Hartree–Fock_orbitals_[binding_eV,kinetic_eV,electrons]": [[6.0, 17.4, 1, "moved to the ionisation energy"], [12.8, 59.9, 6], [13.0, 58.1, 2], [16.9, 69.8, 2], [17.8, 70.5, 2], [23.7, 847.7, 14], [33.3, 84.0, 2], [34.1, 79.5, 2], [38.8, 97.6, 4], [39.7, 89.0, 2], [74.1, 103.6, 2], [180.5, 688.7, 10], [367.9, 289.8, 6], [553.3, 230.5, 2], [558.2, 794.4, 4]], "BEB_cross_section_Å²": {"8 eV": 0.606, "10 eV": 1.15, "12 eV": 1.56, "15 eV": 2.39, "20 eV": 3.84, "30 eV": 5.78, "50 eV": 7.46, "70 eV": 7.98, "100 eV": 7.98, "200 eV": 6.83, "500 eV": 4.5, "1000 eV": 2.97}, "its_peak": {"eV": 84, "Å²": 8.04}, "BEB_rate_coefficient_for_Maxwellian_electrons_m³_per_s": {"kT = 2 eV": {"value": 1.3e-15, "with_the_methods'_highest_and_lowest_ionisation_energies": [1.2e-15, 1.3e-15]}, "kT = 3 eV": {"value": 5.1e-15, "with_the_methods'_highest_and_lowest_ionisation_energies": [4.8e-15, 5.2e-15]}, "kT = 5 eV": {"value": 1.9e-14, "with_the_methods'_highest_and_lowest_ionisation_energies": [1.8e-14, 1.9e-14]}, "kT = 10 eV": {"value": 6.8e-14, "with_the_methods'_highest_and_lowest_ionisation_energies": [6.6e-14, 6.8e-14]}}, "on_G₀W₀'s_levels": {"G₀W₀_levels_[binding_eV,kinetic_eV,electrons,make-up]": [[6.2, 23.0, 1, "71% Lu 6s"], [11.3, 66.6, 6, "92% O 2p"], [11.5, 63.9, 2, "86% O 2p"], [15.2, 175.6, 2, "60% O 2p"], [15.4, 430.8, 2, "44% Lu 4f, 38% O 2p"], [15.8, 846.7, 10, "99% Lu 4f"], [16.0, 747.9, 2, "88% Lu 4f"], [16.6, 479.7, 2, "55% Lu 4f, 33% O 2p"], [29.1, 79.1, 4, "70% O 2s"], [36.1, 98.8, 6, "95% Lu 5p"], [66.8, 107.4, 2, "99% Lu 5s", "DFT's"], [156.4, 696.5, 10, "100% Lu 4d", "DFT's"], [333.1, 287.2, 6, "100% Lu 4p", "DFT's"], [513.0, 231.0, 2, "100% Lu 4s", "DFT's"], [521.8, 793.8, 4, "100% O 1s", "DFT's"]], "BEB_cross_section_Å²": {"8 eV": 0.445, "10 eV": 0.897, "12 eV": 1.4, "15 eV": 2.53, "20 eV": 4.17, "30 eV": 6.18, "50 eV": 8.02, "70 eV": 8.62, "100 eV": 8.71, "200 eV": 7.68, "500 eV": 5.29, "1000 eV": 3.59}, "its_peak": {"eV": 88, "Å²": 8.74}, "BEB_rate_coefficient_for_Maxwellian_electrons_m³_per_s": {"kT = 2 eV": 1.1e-15, "kT = 3 eV": 4.7e-15, "kT = 5 eV": 1.9e-14, "kT = 10 eV": 7.2e-14}, "agreement": "Its first level, at 6.25 eV, is 3% above ωB97M-V's vertical ionisation energy. Its peak is 9% above that on Hartree–Fock's levels, and its rate at kT = 3 eV is 9% below theirs."}, "in_ωB97M-V": {"dipole_moment_D": 0.3, "mean_polarisability_Å³": 13.8}, "atoms_in_ωB97X-D3(BJ)_Å": "Lu 0.000 0.000 0.000; O 0.955 -1.720 -0.079; H 1.592 -2.427 -0.043; O 0.842 1.676 0.599; H 1.432 2.353 0.916", "run_times": ["ωB97X-D3(BJ) relaxations of a neutral species, with its vibrations, and its single points in four functionals and with spin–orbit coupling, and its ions at that structure, its Hartree–Fock orbitals and its dipole in small fields, in PySCF (5 atoms): 688 s on 4 vCPUs (AMD EPYC).", "ωB97X-D3(BJ) single points of a neutral and its cation, with the neutral's Hartree–Fock orbitals and G0W0 levels, in PySCF (5 atoms): 91 s on 4 vCPUs (AMD EPYC)."]}